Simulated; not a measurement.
{"formula": "CaBO2(OH)", "space_group": "P2_1/c", "property": "Seebeck coefficient against doping and temperature", "of": {"carriers": "electrons"}, "method": {"name": "Boltzmann equation at a constant relaxation time, on HSE06's bands with spin–orbit coupling, as our own script fitted them to its levels and r²SCAN's", "program": "The DFT code and BoltzTraP2 26.3.1", "known_error": "In our only tests with gaps over 1 eV in r²SCAN, on three oxides and TiCoSb, whose gaps reach 2.2 eV, it fell short of all 14 measured coefficients, typically by a third. Our checks add no k-points between the lines that a note describes, so a value can occasionally be off by several times what they show, above all where many bands cross near an edge, as in a supercell."}, "notes": ["Each mass is that of one parabolic band with as many electrons and the same conductivity or Seebeck coefficient.", "The values without an axis are for grains of all orientations side by side. In so low a symmetry the axes are the conductivity's principal ones, which are found anew at each doping and temperature.", "While one sign of carrier conducts, the coefficient depends on how the relaxation time changes with energy, and not on its length. The second set of values has scattering in proportion to the density of states, which in doped crystals missed measurements by more, nearly always falling short, and sometimes had the wrong sign.", "The highest power factor is sought among the dopings of 10¹⁷ to 10²¹ per cm³ that give the coefficient the carriers' own sign, and leave the Fermi level within 0.5 eV of the gap.", "Doping only moves the Fermi level in the static crystal's bands, which is crude at 10²¹ per cm³. Phonon drag and polarons are left out, and whether the crystal can be so doped or so heated isn't calculated.", "The remaining notes are on the crystal's structure and ground state.", "The gap in r²SCAN is typically 20 to 30% too narrow, by our tests."], "caution": "The crystal's structure or ground state is in some doubt; see the notes after the results.", "structure": {"cell": {"a": 3.549, "b": 9.538, "c": 8.035, "beta": 110.96}, "sites": [["Ca", "4e", 0.0787, 0.0073, 0.2881], ["H", "4e", 0.2032, 0.7379, 0.6481], ["B", "4e", 0.2886, 0.2369, 0.0748], ["O", "4e", -0.0085, 0.1679, 0.9318], ["O", "4e", 0.3104, 0.1204, 0.5738], ["O", "4e", 0.4793, 0.6534, 0.2903]], "relaxed_in": "r²SCAN", "starting_structure": "a calculated one from the Materials Project"}, "values": {"net_doping_per_cm3": [1e+18, 1e+19, 1e+20, 1e+21], "seebeck_coefficient_microvolt_per_K": {"300 K": [-409, -218, -71, null], "600 K": [-499, -303, -128, null], "900 K": [-552, -355, -170, null]}, "seebeck_coefficient_with_scattering_by_density_of_states_microvolt_per_K": {"300 K": [-365, -177, -47, null], "600 K": [-452, -258, -91, null], "900 K": [-504, -308, -128, null]}, "seebeck_coefficient_by_axis_microvolt_per_K": {"best conducting": {"300 K": [-409, -218, -71, null], "600 K": [-500, -304, -128, null], "900 K": [-553, -356, -171, null]}, "second": {"300 K": [null, -217, -71, null], "600 K": [-498, -302, -127, null], "900 K": [-551, -354, -170, null]}, "third": {"300 K": [null, null, -70, null], "600 K": [null, -303, -128, null], "900 K": [-552, -355, -170, null]}}, "conductivity_over_relaxation_time_1e18_per_ohm_m_s": {"300 K": [0.054, 0.54, 5.2, null], "600 K": [0.053, 0.53, 5.2, null], "900 K": [0.052, 0.52, 5.1, null]}, "conductivity_over_relaxation_time_by_axis_1e18_per_ohm_m_s": {"best conducting": {"300 K": [0.067, 0.67, 6.5, null], "600 K": [0.065, 0.65, 6.4, null], "900 K": [0.064, 0.64, 6.3, null]}, "second": {"300 K": [null, 0.49, 4.8, null], "600 K": [0.048, 0.48, 4.7, null], "900 K": [0.047, 0.47, 4.6, null]}, "third": {"300 K": [null, null, 4.5, null], "600 K": [null, 0.45, 4.4, null], "900 K": [0.044, 0.44, 4.3, null]}}, "fermi_level_above_the_conduction_band_bottom_eV": {"300 K": [-0.06, 0.01, 0.15, null], "600 K": [-0.17, -0.04, 0.13, null], "900 K": [-0.3, -0.12, 0.1, null]}, "conductivity_mass_in_electron_masses": {"300 K": [0.52, 0.52, 0.54, null], "600 K": [0.53, 0.53, 0.55, null], "900 K": [0.54, 0.54, 0.56, null]}, "seebeck_mass_in_electron_masses": {"300 K": [0.52, 0.52, 0.52, null], "600 K": [0.52, 0.52, 0.53, null], "900 K": [0.53, 0.53, 0.53, null]}, "highest_power_factor_over_relaxation_time_1e10_W_per_m_K2_s": {"300 K": 3.0, "600 K": 8.4, "900 K": 15}, "doping_at_that_power_factor_per_cm3": {"300 K": 3e+19, "600 K": 9e+19, "900 K": 2e+20}, "seebeck_coefficient_at_that_power_factor_microvolt_per_K": {"300 K": -131, "600 K": -133, "900 K": -134}, "gap_of_these_bands_eV": 6.84}, "ground_state": {"method": "r²SCAN", "program": "dft", "energy_above_hull_meV_per_atom": 0, "magnetic_order": "none"}, "notes_on_the_results": {"notes": ["The bands are r²SCAN's, corrected by a fit to HSE06's own levels at 39 k-points. Near the edges the fit misses a point that is left out of it by about 4 meV, on average.", "The bands have a gap of 6.84 eV, against a gap of 5.69 eV in r²SCAN with spin–orbit coupling.", "Within 0.3 eV of their bottom, the conduction bands have minima at Γ (one valley).", "The sums count the calculated bands' states within 1.2 eV of the band edges, with BoltzTraP2's limit on the Fermi function's argument (fd._FD_XMAX) set to 60. For the second set, our script finds the mean squared velocity at each energy in bins of 0.005 meV, on up to eight randomly shifted k-meshes.", "BoltzTraP2 interpolated the bands from 704 k-points that symmetry leaves distinct, and misses further points near the edges by about 1 meV. The crystal's lattice planes lie up to 9.5 Å apart, so each k-point near a band edge was put on a line of 12 across the zone, at right angles to those planes. As a check, the sums were repeated with lines of half as many, and with a Fourier series that is smoother from one line to the next, each time with other random shifts. That changes the given tables of Seebeck coefficients and conductivities by 5% or less, with a coefficient's size taken as at least 86 μV/K and at most 500. Any that it changes by over 5%, or doesn't give, is null, as is an axis's coefficient wherever its conductivity is. So is any mass or power factor that rests on one, or itself changes by over 10%, or whose best doping isn't settled.", "A Seebeck coefficient is also null where the Fermi level would lie over 0.5 eV beyond the gap, which wasn't calculated.", "The remaining notes are on the crystal's structure and ground state.", "Learned potentials relaxed some other structures of this formula and put them higher, and DFT didn't calculate them, so one may still be lower."]}, "run_times": {"this_property": ["r²SCAN+SOC single point with band energies, 6 runs (24 atoms, 40 k-points): from 16 s (bands at 9 k-points) to 55 s (bands at 93 k-points) on 16 vCPUs (AMD EPYC), summing to 3.3 min.", "Gaussian-process model of a hybrid's correction to the bands, 3 runs: 2 to 3 s each on 4 vCPUs (AMD EPYC), summing to 7 s.", "HSE06+SOC single point with band energies, 2 runs (24 atoms, 20 k-points, light settings): 1.8 min (bands at 12 k-points) and 2.2 min (bands at 18 k-points) on 16 vCPUs (AMD EPYC).", "r²SCAN+SOC single point with band energies, 4 runs (24 atoms, 40 k-points, bands at 111 k-points): 94 s to 2.3 min each on 16 vCPUs (Intel Xeon), summing to 7.6 min.", "BoltzTraP2, band interpolation and Boltzmann transport, 3 runs (24 atoms, 14 bands): from 31 s (704 irreducible k-points) to 40 s (417 irreducible k-points) on 4 vCPUs (AMD EPYC), summing to 1.8 min.", "BoltzTraP2, band interpolation and search for valleys (24 atoms, 14 bands, 266 irreducible k-points): 5 s on 4 vCPUs (AMD EPYC).", "Together these used 4.1 vCPU-hours."]}}